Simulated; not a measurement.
{"formula": "LiNiBO3", "space_group": "P-1", "property": "band gap", "method": {"name": "HSE06, without phonons or spin–orbit coupling", "program": "dft", "known_error": "In our tests on 44 magnetic insulators of 3d metals, HSE06 missed the measured gap, mostly an edge of absorption, by 0.7 eV on average, and was usually too wide."}, "notes": ["Whether the gap is direct is judged in the zone of the magnetic cell, which is twice as large as the crystal's primitive cell and folds its bands.", "Excitations within a partly filled d shell can absorb light far below this gap.", "The remaining notes are on the crystal's structure and ground state.", "r²SCAN+U can choose the wrong magnetic order, or give one to a crystal that really has none."], "values": {"band_gap_eV": 4.66, "gap_type": "indirect", "least_direct_gap_eV": 4.71, "sizes_of_the_largest_moments_within_atomic_spheres_μB": {"Ni": 1.7}}, "structure": {"cell": {"a": 4.808, "b": 5.099, "c": 5.792, "alpha": 94.28, "beta": 112.71, "gamma": 116.52}, "sites": [["Li", "2i", 0.0534, 0.1104, 0.3217], ["Ni", "2i", 0.3241, 0.7375, 0.2491], ["B", "2i", 0.3079, 0.5954, 0.746], ["O", "2i", 0.1255, 0.6641, 0.8524], ["O", "2i", 0.2628, 0.307, 0.7094], ["O", "2i", 0.4962, 0.1876, 0.3434]], "relaxed_in": "r²SCAN+U (U = 2.4 eV on Ni)", "starting_structure": "a calculated one from the Materials Project"}, "ground_state": {"method": "r²SCAN+U", "program": "dft", "energy_above_hull_meV_per_atom": 54, "band_gap_eV": 3.49, "magnetic_order": "antiferromagnetic"}, "notes_on_the_results": {"notes": ["The remaining notes are on the crystal's structure and ground state.", "Another structure of this formula, one from the Materials Project in space group P-6, lies 19 meV per atom below the crystal."]}, "run_times": {"this_property": ["HSE06 single point with band energies (24 atoms, 24 k-points, bands at 5 k-points, spin-polarised): 64 s on 16 vCPUs (Intel Xeon)."]}}